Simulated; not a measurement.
{"series": "β-Hydride elimination from nPr in Ti(nPr)Z3, in the gas", "what_changes": "the ligand Z, which stays", "about": "These values are gathered from the members' own records, and the series may have further members that aren't given here. A pair of members is compared in the methods that have both. The methods disagree on it if two put it in opposite orders, each by more than any stated margin, and it's otherwise too close to tell if one is within that margin. Signs are counted likewise. A percentage is null where the mean size is within the margin. Agreement between methods doesn't show that they're right.", "quantities": [{"quantity": "the reaction's enthalpy at 298 K, in kJ/mol", "methods_and_checks": ["Single points, in Gaussian bases, on PBE0-D3(BJ) structures, with shared vibrational and spin–orbit terms. CCSD(T) is in a triple-zeta basis, with MP2's correction to quadruple zeta. A member may never have been made. The check that follows covers only the members that are marked as within it. On 16 measured enthalpies of reductive elimination (of H2, CH4, SiH4 or a halogen, mostly from groups 13 and 14), ωB97M-V is off by a mean of 11 kJ/mol (3.7%), and passes the marks that were set beforehand."], "members": [{"member": "Ti(nPr)4 (Z = nPr, propyl)", "ωB97M-V": 118.4, "PBE0-D3(BJ)": 132.9, "r²SCAN-D4": 125.7, "ωB97M(2)": 123.4, "CCSD(T)": 122.2}, {"member": "Ti(nPr)Cl3 (Z = Cl)", "ωB97M-V": 134.4, "PBE0-D3(BJ)": 151.0, "r²SCAN-D4": 146.4, "ωB97M(2)": 141.3, "CCSD(T)": 140.5}, {"member": "Ti(nPr)(NMe2)3 (Z = NMe2, dimethylamido)", "ωB97M-V": 108.1, "PBE0-D3(BJ)": 121.3, "r²SCAN-D4": 113.8, "ωB97M(2)": 110.1, "CCSD(T)": 110.6}, {"member": "Ti(nPr)(OMe)3 (Z = OMe, methoxo)", "ωB97M-V": 109.3, "PBE0-D3(BJ)": 124.2, "r²SCAN-D4": 119.6, "ωB97M(2)": 113.4, "CCSD(T)": 114.6}], "agreement": {"margin": 4.0, "all methods": {"on_each_member's_sign": {"agree": 4, "disagree": 0}, "on_each_pair's_order": {"agree": 5, "disagree": 0, "too_close_to_tell": 1}}, "PBE0-D3(BJ) against ωB97M-V": {"on_each_member's_sign": {"agree": 4, "disagree": 0}, "on_each_pair's_order": {"agree": 5, "disagree": 0, "too_close_to_tell": 1}, "mean_difference": 14.8, "mean_absolute_difference_as_percent_of_the_mean_size": 12.6, "mean_absolute_difference_in_changes_between_members_as_percent_of_their_mean_size": 12.0}, "r²SCAN-D4 against ωB97M-V": {"on_each_member's_sign": {"agree": 4, "disagree": 0}, "on_each_pair's_order": {"agree": 5, "disagree": 0, "too_close_to_tell": 1}, "mean_difference": 8.82, "mean_absolute_difference_as_percent_of_the_mean_size": 7.5, "mean_absolute_difference_in_changes_between_members_as_percent_of_their_mean_size": 24.9}, "ωB97M(2) against ωB97M-V": {"on_each_member's_sign": {"agree": 4, "disagree": 0}, "on_each_pair's_order": {"agree": 5, "disagree": 0, "too_close_to_tell": 1}, "mean_difference": 4.5, "mean_absolute_difference_as_percent_of_the_mean_size": 3.8, "mean_absolute_difference_in_changes_between_members_as_percent_of_their_mean_size": 17.7}, "CCSD(T) against ωB97M-V": {"on_each_member's_sign": {"agree": 4, "disagree": 0}, "on_each_pair's_order": {"agree": 5, "disagree": 0, "too_close_to_tell": 1}, "mean_difference": 4.42, "mean_absolute_difference_as_percent_of_the_mean_size": 3.8, "mean_absolute_difference_in_changes_between_members_as_percent_of_their_mean_size": 14.0}}}, {"quantity": "the saddle point's enthalpy over the separate reactants at 298 K, in kJ/mol", "methods_and_checks": ["Single points, in Gaussian bases, on PBE0-D3(BJ) structures, with shared vibrational and spin–orbit terms. CCSD(T) is in a triple-zeta basis, with MP2's correction to quadruple zeta. A member may never have been made. The check that follows covers only the members that are marked as within it. A check on 9 measured activation energies (of β-hydride elimination from alkyls of B, Al and Ga, and of the decay of SiH4, Si2H6 and GeH4) missed its marks, as only 5 gave a saddle in PBE0. With ωB97M-V added for such saddles, 9 of the same cases give one, and ωB97M-V is off by a mean of 10 kJ/mol (6.3%), and most on Si2H6, whose saddle lies under its products. Its changes between like molecules are 83% off, and too few are clear for a verdict."], "members": [{"member": "Ti(nPr)4 (Z = nPr, propyl)", "note": "PBE0-D3(BJ) gave no saddle here that could be followed down to both sides, so for this barrier the structures and vibrations of the saddle and the reactants are ωB97M-V's. In enthalpy the saddle lies below the separate products, so parting those takes more than this barrier.", "ωB97M-V": 109.7, "PBE0-D3(BJ)": 116.0, "r²SCAN-D4": 112.3, "ωB97M(2)": 109.1, "CCSD(T)": 106.9}, {"member": "Ti(nPr)Cl3 (Z = Cl)", "note": "In enthalpy the saddle lies below the separate products, so parting those takes more than this barrier.", "ωB97M-V": 123.0, "PBE0-D3(BJ)": 128.0, "r²SCAN-D4": 126.5, "ωB97M(2)": 125.4, "CCSD(T)": 124.6}, {"member": "Ti(nPr)(NMe2)3 (Z = NMe2, dimethylamido)", "ωB97M-V": 144.5, "PBE0-D3(BJ)": 146.9, "r²SCAN-D4": 140.1, "ωB97M(2)": 143.9, "CCSD(T)": 143.0}, {"member": "Ti(nPr)(OMe)3 (Z = OMe, methoxo)", "ωB97M-V": 142.8, "PBE0-D3(BJ)": 144.2, "r²SCAN-D4": 134.7, "ωB97M(2)": 142.8, "CCSD(T)": 141.9}], "agreement": {"margin": 4.0, "all methods": {"on_each_member's_sign": {"agree": 4, "disagree": 0}, "on_each_pair's_order": {"agree": 5, "disagree": 0, "too_close_to_tell": 1}}, "PBE0-D3(BJ) against ωB97M-V": {"on_each_member's_sign": {"agree": 4, "disagree": 0}, "on_each_pair's_order": {"agree": 5, "disagree": 0, "too_close_to_tell": 1}, "mean_difference": 3.77, "mean_absolute_difference_as_percent_of_the_mean_size": 2.9, "mean_absolute_difference_in_changes_between_members_as_percent_of_their_mean_size": 13.9}, "r²SCAN-D4 against ωB97M-V": {"on_each_member's_sign": {"agree": 4, "disagree": 0}, "on_each_pair's_order": {"agree": 5, "disagree": 0, "too_close_to_tell": 1}, "mean_difference": -1.6, "mean_absolute_difference_as_percent_of_the_mean_size": 3.6, "mean_absolute_difference_in_changes_between_members_as_percent_of_their_mean_size": 33.7}, "ωB97M(2) against ωB97M-V": {"on_each_member's_sign": {"agree": 4, "disagree": 0}, "on_each_pair's_order": {"agree": 5, "disagree": 0, "too_close_to_tell": 1}, "mean_difference": 0.3, "mean_absolute_difference_as_percent_of_the_mean_size": 0.7, "mean_absolute_difference_in_changes_between_members_as_percent_of_their_mean_size": 7.7}, "CCSD(T) against ωB97M-V": {"on_each_member's_sign": {"agree": 4, "disagree": 0}, "on_each_pair's_order": {"agree": 5, "disagree": 0, "too_close_to_tell": 1}, "mean_difference": -0.9, "mean_absolute_difference_as_percent_of_the_mean_size": 1.3, "mean_absolute_difference_in_changes_between_members_as_percent_of_their_mean_size": 11.1}}}]}